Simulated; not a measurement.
{"material": "amorphous Zr₈₃Hf₁₇ oxide", "family": "optical oxide films and glasses", "design": {"base": "Zr", "second": "Hf", "second_percent": 17, "third": null, "third_percent": 0, "fourth": null, "fourth_percent": 0}, "nominal_atomic_percent": {"Hf": 5.67, "O": 66.67, "Zr": 27.67}, "method": "One cell of this glass, which learned potentials quenched from the melt and DFT then relaxed. One cell's values scatter about the glass's. Springs kept the hot anions from pairing. So fast a quench leaves more disorder than a real glass has, and the composition may really crystallise or unmix. VASP then calculated the cells in r²SCAN+rVV10 at one k-point, without spin. A cell counts as relaxed if no force is over 0.15 eV/Å. A learned potential proposes how the ions follow a strain or a field, and directions in which it slides are pinned. That can leave one cell's modulus a fifth too high. The moduli are Voigt's averages, an upper bound. Neighbours are counted within 1.32 times the cation's usual distance to its three nearest anions, and their means are over the cations. The mean bond length averages each kind of bond's median. The formation energy is from the elements' crystals and molecules, whose runs had their own cutoff and k-meshes, with no correction. The electrons' responses are plain r²SCAN's. The spectrum is of independent electrons on a finer mesh, with the empty bands raised by HSE06's shift. Tauc's line is fitted where α is 30,000 to 200,000 per cm, and no gap is given where it ends well below the cells' lowest transitions. The index is at 633 nm, from ε∞ in a finite field, with that spectrum's dispersion.", "check_against_measurements": {"summary": "Against measurements on dense films and bulk glasses of oxides and oxynitrides, this method's mean error, and its root-mean-square error in a change, were: density 1% low and 5% (45 cases); Young's modulus 18% low and 21% (29 cases); index 1% high and 3% (34 cases); dielectric constant κ 3% low and 37% (76 cases); Tauc gap 13% low and 23% (31 cases, and 1 with no value). Over amorphous materials of all sorts, they were 1% high and 2% for 50 bond lengths, and 1% high and 13% for 53 coordination numbers. No formation energy or thermal conductivity was compared.", "properties": {"density": {"bar": "met", "least_change_taken_as_resolved": "12%"}, "Young's modulus": {"bar": "missed, with an error in a change of 21% (23% among films), against a bar of 11% and 64% for predicting no change", "least_change_taken_as_resolved": "26%"}, "refractive index": {"bar": "missed, with an error in a change of 4.1% among films, against a bar of 3.5% and 19% for predicting no change", "least_change_taken_as_resolved": "7%"}, "dielectric constant κ": {"bar": "missed, with an error in a change of 37% (45% among films), against a bar of 15% and 90% for predicting no change", "least_change_taken_as_resolved": "57%"}, "Tauc gap": {"bar": "missed, with an error in a change of 23%, against a bar of 9% and 39% for predicting no change", "least_change_taken_as_resolved": "26%"}, "mean bond length": {"bar": "missed, with an error in a change of 2.7% among films, against a bar of 2% and 22% for predicting no change", "least_change_taken_as_resolved": "4%"}, "mean coordination number": {"bar": "missed, with an error in a change of 13% (15% among films), against a bar of 10% and 69% for predicting no change", "least_change_taken_as_resolved": "17%"}}}, "known_limit": "In the comparison with measurements, five of nine films with much La or Zr had a calculated κ of 1.6 to 1.8 times the measured one, though two of LaLuO₃ had a third too little. So a rise in κ that comes from adding either may not be real.", "atoms_in_the_cell": {"Hf": 6, "O": 68, "Zr": 28}, "density_g_per_cm3": 6.195, "youngs_modulus_gpa": 148.208, "mean_coordination": 6.441, "mean_bond_length_angstrom": 2.122, "formation_energy_ev_per_atom": -3.664, "static_dielectric_constant": 24.294, "refractive_index": 2.186, "tauc_gap_ev": 5.069, "bulk_modulus_gpa": 138.626, "shear_modulus_gpa": 56.063, "electronic_dielectric_constant": 4.616, "hse06_gap_between_levels_at_gamma_ev": 4.964, "failures": [], "structure_from_the_learned_potential": {"cubic_cell_side_angstrom": 10.818, "positions_angstrom": {"Hf": [[3.97, 6.774, 5.902], [0.791, 10.072, 8.706], [4.15, 6.355, 9.607], [2.468, 0.784, 1.895], [9.095, 1.113, 3.356], [6.656, 4.228, 10.557]], "O": [[5.536, 2.517, 9.585], [3.094, 2.198, 3.218], [6.969, 0.368, 3.116], [3.559, 2.357, 0.629], [5.51, 8.443, 2.028], [7.908, 5.573, 9.377], [3.513, 7.644, 0.283], [1.261, 2.399, 1.459], [2.654, 9.938, 3.283], [4.627, 0.218, 4.621], [10.441, 5.526, 2.136], [5.9, 7.524, 9.876], [10.504, 2.655, 10.107], [7.664, 5.18, 4.051], [8.342, 0.508, 5.289], [4.149, 1.912, 6.613], [2.036, 4.53, 3.798], [9.666, 2.974, 6.494], [5.523, 5.018, 8.905], [5.404, 2.974, 4.584], [0.194, 8.332, 7.956], [8.534, 4.38, 0.849], [6.968, 3.64, 7.11], [7.968, 0.028, 8.822], [10.214, 10.525, 10.163], [1.64, 3.156, 6.147], [6.058, 6.591, 5.902], [0.66, 8.023, 2.287], [5.163, 10.4, 9.709], [4.516, 7.139, 7.791], [8.466, 5.97, 6.775], [1.22, 1.331, 8.301], [2.193, 6.191, 9.199], [4.509, 4.694, 2.971], [10.182, 3.041, 3.394], [0.715, 7.984, 4.861], [0.722, 10.603, 1.877], [2.939, 3.536, 8.769], [8.019, 2.973, 9.511], [6.537, 5.703, 1.456], [10.28, 5.728, 4.837], [10.73, 5.18, 7.799], [6.626, 8.784, 4.331], [4.18, 10.649, 1.262], [1.944, 6.357, 6.291], [3.928, 4.673, 6.43], [2.005, 0.092, 5.934], [3.961, 7.179, 3.825], [7.194, 0.152, 0.456], [2.423, 6.102, 1.914], [1.321, 4.48, 0.28], [1.323, 8.79, 10.444], [9.371, 9.913, 2.738], [10.211, 7.139, 0.081], [10.181, 10.762, 7.279], [10.8, 0.67, 4.433], [3.984, 8.821, 5.759], [7.425, 8.484, 8.011], [9.027, 8.378, 5.856], [4.285, 5.051, 0.393], [8.362, 7.442, 2.908], [6.191, 0.03, 6.701], [6.299, 2.864, 1.298], [2.166, 0.418, 10.538], [9.202, 1.711, 1.396], [8.188, 8.548, 0.565], [7.783, 2.624, 3.988], [2.879, 9.803, 8.377]], "Zr": [[10.413, 9.182, 0.884], [4.522, 9.222, 3.784], [6.922, 9.349, 9.846], [5.096, 3.296, 7.743], [8.232, 10.118, 6.893], [7.401, 9.323, 2.422], [0.97, 6.323, 3.544], [1.362, 6.648, 0.207], [3.327, 3.257, 4.884], [3.863, 10.644, 6.668], [3.382, 9.602, 10.363], [0.747, 9.686, 3.811], [6.399, 3.937, 3.055], [4.606, 6.574, 1.897], [7.741, 7.129, 4.875], [2.835, 3.967, 1.803], [8.797, 4.197, 8.031], [8.676, 6.383, 1.222], [10.372, 3.533, 1.315], [10.57, 7.056, 6.591], [1.857, 4.735, 7.515], [8.86, 1.271, 10.257], [6.682, 6.626, 7.948], [6.37, 1.161, 4.99], [0.492, 1.411, 6.349], [9.21, 4.013, 4.804], [1.748, 2.39, 10.009], [5.392, 1.253, 0.329]]}}, "structure_relaxed_by_dft": {"cubic_cell_side_angstrom": 10.81, "positions_angstrom": {"Hf": [[3.977, 6.775, 5.89], [0.806, 10.082, 8.7], [4.139, 6.333, 9.593], [2.454, 0.779, 1.902], [9.088, 1.118, 3.359], [6.638, 4.227, 10.561]], "O": [[5.536, 2.511, 9.576], [3.113, 2.195, 3.202], [6.952, 0.373, 3.114], [3.552, 2.336, 0.615], [5.499, 8.446, 2.016], [7.902, 5.58, 9.4], [3.493, 7.615, 0.276], [1.257, 2.394, 1.464], [2.632, 9.947, 3.303], [4.618, 0.219, 4.624], [10.449, 5.526, 2.102], [5.871, 7.521, 9.87], [10.49, 2.656, 10.099], [7.65, 5.185, 4.06], [8.339, 0.514, 5.285], [4.164, 1.907, 6.612], [2.034, 4.521, 3.789], [9.67, 2.97, 6.505], [5.533, 5.013, 8.902], [5.401, 2.976, 4.587], [0.214, 8.347, 7.925], [8.512, 4.371, 0.87], [6.987, 3.661, 7.112], [7.944, 0.036, 8.823], [10.208, 10.521, 10.146], [1.647, 3.15, 6.142], [6.058, 6.589, 5.89], [0.655, 8.009, 2.272], [5.152, 10.407, 9.704], [4.513, 7.109, 7.781], [8.474, 5.976, 6.782], [1.234, 1.343, 8.298], [2.18, 6.182, 9.185], [4.505, 4.692, 2.977], [10.158, 3.044, 3.403], [0.724, 7.962, 4.847], [0.71, 10.592, 1.863], [2.955, 3.547, 8.763], [8.009, 2.981, 9.523], [6.523, 5.692, 1.459], [10.266, 5.723, 4.822], [10.728, 5.168, 7.8], [6.617, 8.789, 4.32], [4.17, 10.634, 1.273], [1.947, 6.355, 6.282], [3.93, 4.668, 6.416], [1.997, 0.085, 5.973], [3.946, 7.177, 3.813], [7.186, 0.126, 0.474], [2.429, 6.093, 1.908], [1.336, 4.459, 0.272], [1.325, 8.788, 10.425], [9.361, 9.906, 2.744], [10.209, 7.137, 0.057], [10.164, 10.779, 7.298], [10.799, 0.668, 4.425], [4.004, 8.81, 5.759], [7.424, 8.472, 8.011], [9.036, 8.387, 5.841], [4.3, 5.026, 0.386], [8.341, 7.435, 2.887], [6.192, 0.021, 6.701], [6.29, 2.857, 1.305], [2.155, 0.411, 10.534], [9.189, 1.708, 1.4], [8.189, 8.536, 0.55], [7.771, 2.627, 3.996], [2.891, 9.795, 8.387]], "Zr": [[10.407, 9.174, 0.859], [4.51, 9.226, 3.772], [6.904, 9.338, 9.837], [5.102, 3.295, 7.735], [8.229, 10.112, 6.893], [7.393, 9.327, 2.399], [0.975, 6.31, 3.533], [1.355, 6.629, 0.205], [3.327, 3.253, 4.873], [3.859, 10.633, 6.676], [3.382, 9.586, 10.368], [0.714, 9.66, 3.793], [6.397, 3.939, 3.058], [4.6, 6.57, 1.894], [7.739, 7.146, 4.861], [2.844, 3.958, 1.79], [8.807, 4.196, 8.05], [8.667, 6.377, 1.198], [10.361, 3.523, 1.323], [10.571, 7.054, 6.582], [1.862, 4.735, 7.501], [8.848, 1.269, 10.251], [6.684, 6.616, 7.94], [6.364, 1.161, 4.992], [0.478, 1.417, 6.343], [9.182, 4.015, 4.823], [1.755, 2.39, 10.001], [5.385, 1.252, 0.335]]}}, "run_times": ["melt and quench on the learned potential PET-MAD-S 1.6 (with VASP's single points, to correct its pressure), 6 runs (99 to 102 atoms): 4,863 to 7,827 s each on 4 vCPUs (AMD EPYC).", "r²SCAN+rVV10 relaxation in VASP, 6 runs (99 to 102 atoms): 268 to 1,756 s each on 16 vCPUs (AMD EPYC, Intel Xeon).", "r²SCAN response to a field in VASP, 4 runs (99 to 102 atoms): 1,008 to 2,651 s each on 16 vCPUs (AMD EPYC, Intel Xeon).", "r²SCAN+rVV10 force constants in VASP, 4 runs (99 to 102 atoms): 640 to 883 s each on 16 vCPUs (AMD EPYC).", "r²SCAN+rVV10 elastic constants in VASP, 6 runs (99 to 102 atoms): 757 to 1,436 s each on 16 vCPUs (AMD EPYC, Intel Xeon).", "HSE06 levels in VASP, 4 runs (99 to 102 atoms): 168 to 373 s each on 16 vCPUs (AMD EPYC, Intel Xeon).", "r²SCAN optical spectrum in VASP, 4 runs (99 to 102 atoms): 708 to 1,038 s each on 16 vCPUs (AMD EPYC)."]}